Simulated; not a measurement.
{"formula": "Rb2ZrS4", "space_group": "Pbca", "property": "orbital make-up of the electronic states", "method": {"name": "r²SCAN+rVV10, with Löwdin's projections of the states", "program": "our DFT code", "known_error": "In our tests on 61 crystals, our DFT code and VASP agreed within 0.05 eV on a centre and 1 point on a share nine times in ten, but another choice of orbitals often changes a share by 10 to 60% of itself, and typically moves a centre by 0.1 eV, or by 0.3 for an early metal's d and 0.7 for a metal's p."}, "notes": ["Our DFT code projects the states on free atoms' orbitals, made orthogonal by Löwdin's method, and our own script averages over energy, so counts and shares are approximate.", "A shell's centre is the mean energy of the middle 80% of its filled states, over all its element's atoms, and its marks are the means around their 10% and 90% points. Its count includes its share of the bonds, so a formally empty shell has one too.", "Energies are from the valence-band top, and states are counted down to −17 eV. A shell may have gaps between its marks, so its centre is a mean and needn't be a level. Weight in a distant band can pull a mark far out, and the centre too.", "The shares of the highest filled and the lowest empty state are means over any states that are degenerate with them. Those within 0.3 eV can differ, since a flatter band nearby can outweigh that state.", "The rest of the states lies in shells that aren't named, such as most elements' outer s, or in no orbital, as between the atoms. Most metals' empty p shells aren't projected on, so their neighbours' counts and shares take in part of that weight.", "These states are calculated without spin–orbit coupling, which would split Rb 4p.", "The remaining notes are on the crystal's structure and ground state.", "The gap in r²SCAN+rVV10 is typically 20 to 30% too narrow, by our tests."], "values": {"filled_shells": {"Rb 4p": {"electrons_per_atom": 6.0, "centre_eV": -10.41, "lower_mark_eV": -10.9, "upper_mark_eV": -10.1}, "Zr 4d": {"electrons_per_atom": 2.6, "centre_eV": null, "lower_mark_eV": null, "upper_mark_eV": -1.4}, "S 3p": {"electrons_per_atom": 4.7, "centre_eV": -2.21, "lower_mark_eV": -4.3, "upper_mark_eV": -0.4}}, "shares_within_0.3_eV_of_the_valence_band_top_percent": {"S 3p": 94, "Zr 4d": 3, "the rest": 3}, "shares_within_0.3_eV_of_the_conduction_band_bottom_percent": {"Zr 4d": 63, "S 3p": 24, "the rest": 14}, "shares_of_the_highest_filled_state_percent": {"S 3p": 92, "Zr 4d": 6, "the rest": 2}, "shares_of_the_lowest_empty_state_percent": {"Zr 4d": 65, "S 3p": 20, "the rest": 15}}, "structure": {"cell": {"a": 6.737, "b": 23.548, "c": 9.763}, "sites": [["Rb", "8c", 0.0445, 0.1983, 0.0658], ["Rb", "8c", 0.1923, 0.5348, 0.3562], ["Zr", "8c", 0.038, 0.1315, 0.6722], ["S", "8c", 0.0489, 0.159, 0.4141], ["S", "8c", 0.1295, 0.5878, 0.0416], ["S", "8c", 0.1485, 0.5676, 0.669], ["S", "8c", 0.2221, 0.7041, 0.765]], "relaxed_in": "r²SCAN+rVV10", "starting_structure": "a calculated one from the Materials Project"}, "ground_state": {"method": "r²SCAN+rVV10", "program": "our DFT code", "energy_above_hull_meV_per_atom": 0, "magnetic_order": "none"}, "notes_on_the_results": {"notes": ["Part of Zr 4d lies far down, among the s bands, which pull its lower mark down to −9.9 eV, and can pull its centre too, which comes out at −3.08 eV, so neither is given as a value.", "The highest energy at which Rb 4p holds most of the states is −9.95 eV, and the next band begins 5.45 eV above that."]}, "run_times": {"this_property": ["Our DFT code, r²SCAN+rVV10 single point with density of states (56 atoms, 36 k-points, 162-point k-mesh for the density of states): 5.2 min on 16 vCPUs (AMD EPYC)."]}}